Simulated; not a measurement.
{"formula": "Ti3VN4", "space_group": "Cmmm", "property": "Bader charges", "method": {"name": "r²SCAN, with Bader's analysis of the density", "program": "our DFT code", "known_error": "In our tests on over 100 crystals, our DFT code's and VASP's mean charges of an element differed by 0.01 e in the median, and by about 0.3 e at most, in perchlorates, where our DFT code's match a calculation with all the electrons."}, "notes": ["A Bader charge is not an oxidation state: in a salt it's usually smaller, and in an alloy it also counts how the atoms share the space.", "Our own script averages the atoms' charges, and gives any maximum of the density on a bond between two like atoms of a non-metal or metalloid to those atoms.", "Electrons between the atoms, as in an electride, count as an atom's unless the density has a maximum there.", "The remaining notes are on the crystal's structure and ground state.", "r²SCAN can give a metal moments that are too large, or that the real one lacks, and can choose the wrong order."], "structure": {"cell": {"a": 5.97, "b": 8.435, "c": 2.982}, "sites": [["Ti", "2a", 0, 0, 0], ["Ti", "4f", 0.25, 0.25, 0.5], ["V", "2b", 0.5, 0, 0], ["N", "4h", 0.2469, 0, 0.5], ["N", "4i", 0, 0.2493, 0]], "relaxed_in": "r²SCAN", "starting_structure": "a calculated one from the Alexandria database"}, "values": {"mean_charges_e": {"Ti": 1.87, "V": 1.58, "N": -1.8}, "mean_basin_volumes_Å3": {"Ti": 7.6, "V": 8.1, "N": 11.1}}, "ground_state": {"method": "r²SCAN", "program": "our DFT code", "energy_above_hull_meV_per_atom": 10, "magnetic_order": "antiferromagnetic"}, "run_times": {"this_property": ["Our DFT code, r²SCAN single point with Bader charges (16 atoms, 576 k-points, spin-polarised): 19 s on 16 vCPUs (AMD EPYC)."]}}